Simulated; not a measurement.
{"formula": "HfNiSn", "space_group": "F-43m", "property": "point defect", "of": {"defect": "N on Sn's site"}, "method": {"name": "r²SCAN supercell at one k-point, searched from several starting structures in PBEsol, corrected for its size, and set against HSE06's band edges", "program": "VASP 6.6.1, with our DFT code for the band edges and the permittivity, and pydefect 0.10.1 for the correction"}, "notes": ["N₂ is taken as no richer than at 1000 K and 1 bar, and all else is at 0 K.", "The remaining notes are on the crystal's structure and ground state.", "In an intermetallic compound, boride, carbide or silicide of a transition metal, the gap in r²SCAN can be too wide as well as too narrow."], "caution": "Some of these results are doubtful; see the notes after them.", "structure": {"cell": {"a": 6.077}, "sites": [["Hf", "4a", 0, 0, 0], ["Ni", "4c", 0.25, 0.25, 0.25], ["Sn", "4b", 0.5, 0.5, 0.5]], "relaxed_in": "r²SCAN", "starting_structure": "a calculated one from the Materials Project"}, "values": {"host_band_gap_eV": 0.46, "stable_charges": [1, 0, -1], "further_charges_may_be_stable": true, "transition_levels": [{"charges": "+1/0", "above_valence_band_eV": 0.04, "below_conduction_band_eV": 0.43}, {"charges": "0/-1", "above_valence_band_eV": 0.21, "below_conduction_band_eV": 0.25}], "formation_energy_with_fermi_level_at_valence_band_top_eV": {"+1": 5.69, "0": 5.73, "-1": 5.94, "-3": 7.11}, "formation_energy_with_fermi_level_in_mid_gap_eV": 5.71, "growth_for_these_energies": {"favours_the_defect": "most", "chemical_potentials_from_elements_at_0_K_eV": {"N": -2.26, "Sn": -0.33}, "in_equilibrium_with": ["solid HfN from OQMD", "solid HfNi₃ from the Materials Project", "solid Ni₆Sn₅ from our own calculations"]}, "unpaired_electrons": {"+1": 0, "0": 1, "-1": 0}, "capture_of_a_carrier": {"charge_before": 0, "captures": "electron", "zero_phonon_line_eV": 0.25, "relaxation_energy_eV": 0.1, "mean_phonon_energy_meV": null, "huang_rhys_factor": null, "classical_barrier_to_nonradiative_capture_eV": null, "emission_peak_if_radiative_eV": null, "emission_width_at_300_K_eV": null}}, "ground_state": {"method": "r²SCAN", "program": "our DFT code", "energy_above_hull_meV_per_atom": 0, "magnetic_order": "none"}, "notes_on_the_results": {"notes": ["Charges from +1 to −3 were calculated, in a supercell of 48 atoms whose images lie 10.5 Å apart. There, at one mean-value k-point, away from Γ, VASP relaxed 20 defect structures with PBEsol, and then, with r²SCAN, the best at each charge that the defect held. A relaxation stops, often at its first step in the second functional, once it is predicted to gain under 4 meV more in the first or 8 meV in the second, and that gain is counted. One that runs out of steps may have up to 50 meV left. The size correction (after Kumagai and Oba) uses a static permittivity of 23.", "Aligned by the mean electrostatic potential, HSE06's valence-band top lies 0.07 eV below r²SCAN's, and its conduction-band bottom 0.08 eV below r²SCAN's, whose gap is 0.47 eV with the supercell's settings. These values leave out spin–orbit coupling, which narrows the ground state's gap by 0.07 eV. Unless it is said below, a deep level stays put while those edges move, so its depth changes by that edge's shift.", "At a charge of +1, it has 3 Hf at 2.18 to 2.26 Å and 3 Ni at 2.57 to 2.67 Å, where Sn had 4 Ni at 2.63 Å and 6 Hf at 3.04 Å (of which 3 Hf are now 3.86 to 3.92 Å away and 1 Ni is now 3.88 Å away), and lies 1.2 Å off the site. At a charge of 0, with one unpaired electron and 57% of the atoms' spin on four Hf and one N, it has 1 Ni at 2.01 Å and 3 Hf at 2.09 to 2.18 Å, where Sn had 4 Ni at 2.63 Å and 6 Hf at 3.04 Å (of which 3 Hf are now 3.62 to 4.11 Å away and 3 Ni are now 2.98 to 3.97 Å away), and lies 1.3 Å off the site, and one Hf atom has moved 0.9 Å towards the defect's site. At a charge of −1, it has 1 Ni at 1.96 Å and 3 Hf at 2.03 to 2.16 Å, where Sn had 4 Ni at 2.63 Å and 6 Hf at 3.04 Å (of which 3 Hf are now 3.59 to 4.17 Å away and 3 Ni are now 3.05 to 4.00 Å away), and lies 1.4 Å off the site, and one Hf atom has moved 1.1 Å towards the defect's site.", "At a charge of 0 the defect can capture an electron from the conduction-band bottom, which frees 0.25 eV. The atoms then rearrange, by 15.4 amu^½ Å in mass-weighted distance, and give 0.10 eV to phonons, so the emission peaks at 0.16 eV. An atom moves by 1.5 Å or more, so that distance is too long if a like site lies nearer. They relax too little within the cell for the phonons' energy to be told from noise, but by a classical estimate the band is 0.17 eV wide at half its height at 300 K. As it came, that energy is 27 meV, for a Huang–Rhys factor of 3.5, which is only for information. The two states' parabolas cross 0.07 eV up, which is the classical barrier to capture without light. Any error in HSE06's gap passes into these energies. One pair of parabolas doesn't describe so long a move, so the phonons' energy, the Huang–Rhys factor and the barrier can't be trusted. With so little relaxation the barrier can't be told from noise either. By these energies so much of what the capture frees goes to phonons that it would hardly give light, so its peak and width are only for information. In our tests in GaN, this method's emission peaks were 0.15 to 0.9 eV too low.", "These further numbers aren't settled. A state at a charge of −2 isn't counted, since a carrier is too loosely held for this method to be trusted on its energy. If it is counted, then by r²SCAN's own states, at +1, 0, −1, −2 and −3, (−1/−2) lies 0.00 eV below the conduction-band bottom. A carrier in a wide orbital is counted from its band edge there, and moves with it from r²SCAN to HSE06. The energy of so spread an electron depends on the cell. At its one k-point, the perfect crystal's lowest empty level lies 0.07 eV above the conduction-band bottom.", "At a charge of −3, where it isn't stable, the last carriers may be the band's own, which only so small a cell holds near the defect. The level (+1/0) lies inside r²SCAN's own valence band, and would leave the gap if it moved with that edge to HSE06's. The level (+1/0) lies so near the valence-band top that the charge +1 may not be stable. The charge 0 is stable by only 0.09 eV, which is within this method's error, so it may not be stable at all. Only the nearest neighbours are listed, so longer bonds may be left out.", "The remaining notes are on the crystal's structure and ground state.", "Learned potentials relaxed some other structures of this formula and put them higher, and DFT didn't calculate them, so one may still be lower."], "on_the_method": {"known_error": "Twenty donors' levels were 0.15 eV from measured ones on average, but the seven deeper than 0.1 eV were 0.4 off and the worst 1.4; formation energies were 0.5 eV off for Schottky and Frenkel pairs, nearly all in halides, and a like calculation of neutral oxygen vacancies was 0.8 eV off."}}, "run_times": {"this_property": ["Our DFT code, r²SCAN single point (3 atoms, 6×6×6 k-mesh): 5 s on 4 vCPUs (AMD EPYC).", "Our DFT code, HSE06 single point with band energies (3 atoms, 7×7×7 k-mesh, bands at 2 k-points): 20 s on 16 vCPUs (AMD EPYC).", "Our DFT code, r²SCAN single point with band energies (3 atoms, 7×7×7 k-mesh, bands at 4 k-points): 5 s on 4 vCPUs (AMD EPYC).", "Our DFT code, r²SCAN DFPT Γ-point phonons, permittivity and Born charges with their ground state (3 atoms, 7×7×7 k-mesh, further k-points of its own for the field's response): 38 s on 4 vCPUs (Intel Xeon Platinum 8259CL).", "pydefect, finite-size charge corrections, 23 runs: 2 s each on 4 vCPUs (AMD EPYC), summing to 46 s.", "Its runs, timed or not, include those on the perfect crystal, and any on an element, but not those behind its hull of competing phases."]}}